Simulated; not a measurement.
{"formula": "KNO3", "space_group": "Pnma", "property": "electric field gradients and quadrupole couplings", "method": {"name": "r²SCAN", "program": "dft", "known_error": "In our tests on 74 crystals, 83 quadrupole couplings of various elements lay typically 10% from the measured ones, and within 25% four times in five, though small ones can be far off."}, "notes": ["The gradients are for atoms at rest. Vzz is the tensor's principal value of largest size. A coupling is the size of eQVzz/h, for the isotope's tabulated quadrupole moment Q (Stone, IAEA, INDC(NDS)-0833, 2021). A site's number counts its element's sites in the structure's order.", "The remaining notes are on the crystal's structure and ground state.", "The gap in r²SCAN is typically 20 to 30% too narrow, by our tests."], "caution": "Some of these results are doubtful; see the notes after them.", "structure": {"cell": {"a": 6.226, "b": 5.421, "c": 9.198}, "sites": [["K", "4c", 0.2457, 0.25, 0.0836], ["N", "4c", 0.0915, 0.25, 0.7462], ["O", "4c", 0.095, 0.25, 0.6099], ["O", "8d", 0.0917, 0.0496, 0.8144]], "relaxed_in": "r²SCAN", "starting_structure": "a measured one from the Crystallography Open Database"}, "values": {"sites": {"K": {"Vzz_1e21_V_per_m2": 1.03, "asymmetry": 0.11, "isotope": "39K", "quadrupole_coupling_size_MHz": 1.5, "highest_NQR_line_MHz": 0.75}, "N": {"Vzz_1e21_V_per_m2": 0.017, "asymmetry": 0.95, "Vzz_axis": "along b", "isotope": "14N", "quadrupole_coupling_size_MHz": 0.0082, "highest_NQR_line_MHz": 0.0081}, "O1": {"Vzz_1e21_V_per_m2": 21.7, "asymmetry": 0.86, "isotope": "17O", "quadrupole_coupling_size_MHz": 13.4, "highest_NQR_line_MHz": 3.63}, "O2": {"Vzz_1e21_V_per_m2": 21.7, "asymmetry": 0.85, "isotope": "17O", "quadrupole_coupling_size_MHz": 13.4, "highest_NQR_line_MHz": 3.64}}}, "ground_state": {"method": "r²SCAN", "program": "dft", "energy_above_hull_meV_per_atom": 0, "magnetic_order": "none"}, "notes_on_the_results": {"notes": ["By Löwdin's projections, N's p orbital along the axis of Vzz holds 0.98 electrons, and the two across it 1.07 each on average. These counts move charge from anions to cations, so they compare only between sites with like neighbours, and to about 0.03 electron. In our tests an imbalance of under 0.2 electron followed the gradient poorly.", "Where the asymmetry is near 1, Vzz's sign and axis say little."]}, "run_times": {"this_property": ["r²SCAN single point with electric field gradients (20 atoms, 120 k-points): 16 s on 4 vCPUs (AMD EPYC).", "r²SCAN single point (20 atoms, 120 k-points): 22 s on 4 vCPUs (AMD EPYC).", "Together these used 2.5 vCPU-minutes."]}}